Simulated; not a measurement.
{"material": "amorphous SiO₂/largely crystalline HfO₂ with an oxide layer of 50% Be and 50% V, at 10.9×10¹⁴ cations/cm²", "family": "thinner and thicker dipole layers between amorphous silica and largely crystalline hafnia", "design": {"dopant": "V", "codopant": "Be", "share": 50, "cations": 12}, "added_cations_1e14_per_cm2": {"Be": 5.44, "V": 5.44}, "method": "Learned potentials made this structure. NEP89 quenched the two films, and PET-MAD relaxed them, and then, with every mass set to 25 u, melted the middle of the stack at 5000 K, held it at 3200 K for 4.5 ps, cooled it to 1400 K in 9 ps and then to 100 K, and relaxed it. r²SCAN at 500 eV (PAW, Γ point, dipole correction) then relaxed it for up to 12 steps, towards 0.12 eV/Å. Atoms tagged 0 stayed where the potentials put them, and those tagged 2 moved as one body. The undoped stacks' and crystalline oxides' values were calculated beforehand in the DFT code, with the same PAW files. A threshold shift is the vacuum step of a blank, which is the same stack with a layer of HfO₂, less this stack's. The blank's layer has as many cations as this one. What HSE06 adds to the blank is taken from a blank with eight. No cell was tested for whether bonds still join the silica to the hafnia.", "check_against_measurements": "At this dose the method failed its check. With La, Al and Y, mean shifts from the blank were 0.37 V off, where predicting no shift gives 0.29, though the three came out in the measured order. From the stack with no layer, which wasn't the check's zero, they were 0.20 V off. The measured values were interpolated or scaled from other doses, and the other elements and quantities are unchecked at this one. No measured shift was compared for Be. No measured shift was compared for V.", "limits": "There is no silicon channel, gate metal or fixed charge, and the layer was put at the interface by hand. The potentials have no explicit long-range electrostatics. PET-MAD's energies favour large dipoles more than r²SCAN's do, so it probably exaggerates differences between layers. The slab's free faces can set its gap. The melt's height is fixed by an assumed volume for each oxide, which the added thickness mostly repeats.", "note": "This is one small glass. Its step scatters from glass to glass by 0.6 to 1.2 V, depending on the layer, so only the mean of many is a prediction. A state's shares are as the DFT code divides it among the atoms, and another division would give other shares.", "zero_of_the_shifts": "The blank only adds HfO₂ to HfO₂, which should shift nothing, yet its vacuum step lies 0.41 ± 0.05 V from that of the stack with no layer, for an unknown cause. So the zero of these shifts is unsure by about that much, and those from the blank were mostly more negative than the measured ones. This layer's mean shift is negative from the blank and positive from the stack with no layer, so the calculation doesn't show which way it moves a threshold.", "threshold_shift_of_all_cells_V": {"mean": -0.042, "standard_error": 0.078, "cells": 124, "mean_from_the_stack_with_no_layer": 0.357}, "r2SCAN": {"vacuum_step_hafnia_less_silica_eV": -1.3, "slab_gap_eV": 1.917, "highest_filled_state_shares": {"O": 0.94, "Si": 0.0, "Hf": 0.03, "Be": 0.01, "V": 0.01}, "lowest_empty_state_shares": {"O": 0.27, "Si": 0.02, "Hf": 0.0, "Be": 0.01, "V": 0.7}, "threshold_shift_V": -0.153, "largest_force_left_eV_per_angstrom": 0.085, "dopants": {"Be": {"effective_coordination_number": 3.07, "oxygen_bond_angstrom": 1.562, "share_of_its_oxygens_on_Si": 0.29, "share_of_its_oxygens_on_Hf": 0.41}, "V": {"effective_coordination_number": 3.91, "oxygen_bond_angstrom": 1.734, "share_of_its_oxygens_on_Si": 0.21, "share_of_its_oxygens_on_Hf": 0.46}}, "Si_O_Si_bridges": 42, "oxygens_on_one_Si": 12, "O_O_bonds": 0}, "structure_from_the_learned_potentials": {"cell_angstrom": [10.5, 10.5, 30.0], "elements": "O Si O Si O O Si Si O Si O Si O O O O Si O O O O Si Si O O O Si O O O O O Si O O O O Si O O O O Si O O Si Si Si O O O Si O O Si O O O O O O Si Si O O O O O Si Si Si Si O O O O O Hf O Hf O Hf O O O O Hf O O O Hf O O O Hf Hf O O O O O Hf O O O Hf O O O O O Hf Hf Hf Hf Hf Hf O O Hf O O O O Hf Hf O Hf O O Hf O Hf O O O O Hf Hf Hf O O O O O Be Be Be O O O Be O O O V O Be V O O O Be V O O O V O O O O O V V O O", "tags": "110001111000001110101000011001101010100010010100000011001001111111111100121211121111221212211211111221221222122112122122212212122222111122121211111111111111111111111111111111111", "positions_angstrom": [[9.618, 9.07, 12.527], [9.155, 4.358, 15.331], [5.775, 4.204, 5.608], [0.482, 7.724, 6.251], [7.397, 4.171, 7.618], [2.187, 3.797, 10.058], [7.022, 1.217, 10.693], [3.282, 9.954, 12.447], [7.035, 4.372, 13.019], [7.151, 4.893, 6.171], [1.87, 5.605, 8.487], [2.647, 4.184, 8.497], [4.549, 8.046, 6.509], [10.038, 4.964, 7.483], [6.929, 2.48, 9.688], [5.467, 7.878, 10.916], [6.219, 6.818, 9.921], [0.224, 9.252, 5.707], [7.638, 7.612, 9.697], [6.677, 8.81, 7.622], [8.259, 1.502, 11.704], [1.114, 0.074, 6.16], [10.056, 5.0, 5.852], [2.691, 8.866, 8.412], [0.391, 0.531, 7.528], [1.815, 9.438, 12.917], [0.836, 4.438, 10.833], [0.072, 7.45, 7.827], [1.223, 1.496, 5.378], [8.944, 7.812, 14.726], [0.3, 0.84, 12.11], [8.544, 4.627, 5.347], [2.388, 8.755, 10.04], [0.797, 4.043, 5.371], [5.643, 1.338, 11.55], [3.434, 2.932, 5.663], [6.991, 10.274, 9.951], [5.918, 7.465, 7.14], [4.088, 4.281, 7.762], [10.306, 6.548, 5.369], [8.01, 7.316, 18.585], [8.363, 1.619, 7.713], [0.286, 5.98, 8.507], [10.384, 5.503, 9.99], [2.669, 10.062, 6.213], [5.833, 5.006, 12.256], [9.507, 0.617, 8.335], [7.537, 9.067, 8.968], [5.611, 6.534, 8.432], [2.092, 7.518, 6.199], [8.942, 9.605, 8.44], [4.738, 3.371, 6.565], [10.185, 3.663, 16.423], [9.874, 1.282, 9.734], [7.131, 2.637, 8.102], [1.788, 3.089, 7.625], [6.217, 5.431, 10.741], [5.706, 2.26, 7.336], [6.842, 6.506, 6.203], [5.321, 6.449, 13.049], [3.338, 9.878, 10.821], [9.82, 1.772, 11.254], [5.635, 8.059, 12.521], [2.736, 6.448, 13.497], [1.79, 3.653, 14.601], [2.597, 7.335, 10.762], [7.072, 8.601, 12.978], [0.856, 9.25, 10.472], [0.486, 9.731, 11.999], [8.511, 8.98, 13.735], [1.808, 2.898, 5.987], [3.081, 8.616, 6.847], [4.007, 7.139, 16.877], [2.012, 8.991, 24.649], [9.006, 2.447, 19.915], [5.512, 8.989, 24.645], [6.077, 7.971, 20.748], [0.292, 6.565, 20.541], [8.99, 0.158, 20.997], [3.763, 2.591, 24.211], [2.217, 9.39, 17.331], [7.406, 6.248, 20.215], [7.473, 4.502, 19.092], [5.302, 4.748, 17.752], [3.765, 4.061, 22.82], [7.265, 4.06, 22.829], [3.785, 1.635, 20.561], [2.021, 6.548, 24.593], [1.885, 5.299, 21.021], [0.262, 4.064, 22.832], [7.262, 2.587, 24.215], [8.574, 1.559, 17.171], [5.403, 0.151, 20.981], [9.012, 6.547, 24.6], [3.949, 6.94, 20.486], [2.095, 4.183, 19.285], [8.464, 5.375, 16.413], [6.39, 7.705, 16.024], [6.441, 2.209, 18.544], [2.016, 3.74, 24.641], [7.267, 1.335, 22.629], [1.986, 9.261, 19.43], [3.771, 6.589, 22.635], [0.255, 1.338, 22.634], [0.151, 5.095, 19.019], [5.515, 5.178, 23.117], [0.26, 9.309, 22.835], [7.266, 6.587, 22.638], [9.052, 5.437, 21.05], [3.761, 9.309, 22.828], [9.011, 3.738, 24.649], [9.357, 3.722, 18.332], [1.48, 2.651, 16.339], [3.764, 7.84, 24.222], [8.166, 7.383, 16.511], [0.262, 7.843, 24.228], [9.013, 5.179, 23.125], [2.07, 7.79, 20.808], [5.514, 1.295, 24.581], [7.263, 7.839, 24.225], [3.762, 1.334, 22.629], [3.434, 0.615, 18.833], [7.265, 9.307, 22.831], [5.514, 6.545, 24.594], [0.28, 1.472, 20.4], [0.261, 2.591, 24.219], [3.984, 3.267, 19.317], [5.514, 10.423, 23.112], [0.265, 6.59, 22.643], [9.011, 8.99, 24.653], [2.011, 10.426, 23.118], [5.51, 3.737, 24.642], [9.035, 9.194, 19.248], [9.017, 9.343, 17.124], [4.102, 8.704, 19.506], [8.693, 7.985, 20.92], [2.011, 1.299, 24.586], [9.011, 10.427, 23.119], [7.244, 1.232, 20.38], [2.016, 5.18, 23.119], [0.733, 2.635, 18.47], [9.009, 1.296, 24.592], [3.262, 5.88, 18.953], [5.542, 5.457, 20.793], [5.775, 2.708, 20.81], [4.057, 6.094, 14.102], [7.34, 8.304, 21.58], [2.301, 6.494, 11.995], [4.279, 5.159, 15.29], [2.568, 4.178, 17.213], [7.087, 10.002, 19.327], [7.092, 3.226, 13.993], [10.327, 3.282, 11.344], [3.474, 1.021, 12.967], [0.248, 8.001, 19.143], [3.432, 0.024, 17.169], [1.336, 5.28, 12.094], [5.583, 9.321, 19.964], [1.29, 5.274, 14.229], [4.574, 3.913, 12.273], [0.24, 10.478, 19.125], [1.35, 6.044, 15.617], [5.087, 8.208, 16.538], [9.182, 0.392, 16.191], [5.776, 2.253, 14.036], [2.066, 0.131, 20.99], [9.996, 5.03, 14.113], [3.95, 5.451, 16.959], [8.408, 10.379, 14.608], [2.996, 1.333, 16.154], [1.974, 2.637, 20.702], [4.817, 9.731, 16.645], [8.232, 3.137, 14.903], [5.817, 3.598, 19.178], [4.762, 2.19, 12.758], [4.459, 9.013, 13.083], [0.255, 0.936, 15.914]]}, "structure_after_r2SCAN": {"cell_angstrom": [10.5, 10.5, 30.0], "elements": "O Si O Si O O Si Si O Si O Si O O O O Si O O O O Si Si O O O Si O O O O O Si O O O O Si O O O O Si O O Si Si Si O O O Si O O Si O O O O O O Si Si O O O O O Si Si Si Si O O O O O Hf O Hf O Hf O O O O Hf O O O Hf O O O Hf Hf O O O O O Hf O O O Hf O O O O O Hf Hf Hf Hf Hf Hf O O Hf O O O O Hf Hf O Hf O O Hf O Hf O O O O Hf Hf Hf O O O O O Be Be Be O O O Be O O O V O Be V O O O Be V O O O V O O O O O V V O O", "tags": "110001111000001110101000011001101010100010010100000011001001111111111100121211121111221212211211111221221222122112122122212212122222111122121211111111111111111111111111111111111", "positions_angstrom": [[9.728, 8.909, 12.406], [9.481, 3.932, 15.23], [5.775, 4.204, 5.608], [0.482, 7.724, 6.251], [7.397, 4.171, 7.618], [2.202, 3.792, 10.052], [7.056, 1.205, 10.693], [3.39, 9.865, 12.45], [7.204, 4.226, 12.957], [7.151, 4.893, 6.171], [1.87, 5.605, 8.487], [2.647, 4.184, 8.497], [4.549, 8.046, 6.509], [10.038, 4.964, 7.483], [6.95, 2.47, 9.69], [5.537, 7.798, 10.927], [6.283, 6.771, 9.904], [0.224, 9.252, 5.707], [7.677, 7.596, 9.658], [6.677, 8.81, 7.622], [8.291, 1.475, 11.709], [1.114, 0.074, 6.16], [10.056, 5.0, 5.852], [2.691, 8.866, 8.412], [0.391, 0.531, 7.528], [1.904, 9.369, 12.897], [0.842, 4.418, 10.823], [0.072, 7.45, 7.827], [1.223, 1.496, 5.378], [9.182, 7.46, 14.511], [0.321, 0.764, 12.121], [8.544, 4.627, 5.347], [2.476, 8.714, 10.042], [0.797, 4.043, 5.371], [5.674, 1.302, 11.54], [3.434, 2.932, 5.663], [7.001, 10.259, 9.961], [5.918, 7.465, 7.14], [4.088, 4.281, 7.762], [10.306, 6.548, 5.369], [8.606, 6.902, 18.458], [8.363, 1.619, 7.713], [0.286, 5.98, 8.507], [10.381, 5.473, 9.981], [2.669, 10.062, 6.213], [6.014, 4.904, 12.214], [9.507, 0.617, 8.335], [7.537, 9.067, 8.968], [5.611, 6.534, 8.432], [2.092, 7.518, 6.199], [8.942, 9.605, 8.44], [4.738, 3.371, 6.565], [10.558, 3.144, 16.201], [9.888, 1.252, 9.741], [7.131, 2.637, 8.102], [1.788, 3.089, 7.625], [6.368, 5.373, 10.703], [5.706, 2.26, 7.336], [6.842, 6.506, 6.203], [5.515, 6.332, 13.039], [3.457, 9.808, 10.824], [9.859, 1.721, 11.267], [5.745, 7.952, 12.528], [2.968, 6.186, 13.44], [2.162, 3.381, 14.424], [2.684, 7.288, 10.761], [7.191, 8.463, 12.992], [0.962, 9.24, 10.443], [0.576, 9.665, 11.971], [8.694, 8.708, 13.655], [1.808, 2.898, 5.987], [3.081, 8.616, 6.847], [4.381, 6.75, 16.61], [2.57, 8.585, 24.437], [9.545, 2.07, 19.727], [6.07, 8.583, 24.433], [6.638, 7.57, 20.559], [0.846, 6.168, 20.332], [9.545, -0.23, 20.782], [4.321, 2.186, 23.999], [2.714, 9.018, 17.111], [7.947, 5.838, 20.051], [7.976, 4.098, 18.922], [5.821, 4.35, 17.504], [4.323, 3.655, 22.608], [7.822, 3.654, 22.617], [4.323, 1.217, 20.346], [2.579, 6.142, 24.381], [2.443, 4.906, 20.809], [0.82, 3.658, 22.62], [7.82, 2.181, 24.003], [9.103, 1.111, 17.11], [5.944, -0.265, 20.763], [9.57, 6.141, 24.388], [4.498, 6.533, 20.279], [2.632, 3.782, 19.081], [8.994, 4.954, 16.419], [6.862, 7.254, 16.108], [6.962, 1.814, 18.326], [2.574, 3.334, 24.429], [7.824, 0.929, 22.417], [2.55, 8.862, 19.214], [4.328, 6.184, 22.422], [0.812, 0.932, 22.422], [0.702, 4.712, 18.812], [6.073, 4.773, 22.905], [0.818, 8.904, 22.623], [7.823, 6.182, 22.426], [9.609, 5.02, 20.836], [4.319, 8.903, 22.616], [9.568, 3.333, 24.437], [9.868, 3.373, 18.154], [1.927, 2.282, 16.132], [4.322, 7.435, 24.009], [8.676, 6.98, 16.391], [0.82, 7.437, 24.016], [9.57, 4.774, 22.912], [2.639, 7.395, 20.598], [6.071, 0.89, 24.369], [7.82, 7.434, 24.013], [4.319, 0.929, 22.417], [3.98, 0.205, 18.603], [7.822, 8.901, 22.618], [6.072, 6.139, 24.382], [0.82, 1.083, 20.187], [0.819, 2.186, 24.007], [4.516, 2.842, 19.088], [6.071, 10.017, 22.9], [0.822, 6.184, 22.431], [9.568, 8.585, 24.441], [2.569, 10.021, 22.906], [6.068, 3.332, 24.429], [9.6, 8.79, 19.082], [9.571, 8.896, 16.962], [4.677, 8.277, 19.264], [9.269, 7.593, 20.763], [2.568, 0.894, 24.373], [9.568, 10.021, 22.906], [7.795, 0.838, 20.154], [2.573, 4.774, 22.907], [1.261, 2.257, 18.248], [9.566, 0.891, 24.38], [3.821, 5.465, 18.745], [6.07, 5.039, 20.592], [6.318, 2.295, 20.6], [4.287, 5.846, 14.061], [7.903, 7.915, 21.377], [2.427, 6.415, 11.982], [4.646, 4.756, 15.072], [3.042, 3.807, 17.002], [7.64, 9.592, 19.135], [7.238, 3.087, 13.945], [10.38, 3.229, 11.342], [3.563, 0.929, 12.977], [0.817, 7.613, 18.954], [3.926, -0.351, 16.927], [1.361, 5.284, 12.063], [6.146, 8.912, 19.764], [1.539, 4.983, 14.12], [4.718, 3.847, 12.222], [0.801, 10.085, 18.928], [1.512, 5.724, 15.526], [5.516, 7.793, 16.443], [9.669, -0.023, 16.078], [5.879, 2.162, 14.008], [2.639, -0.267, 20.774], [10.263, 4.607, 13.99], [4.44, 5.046, 16.768], [8.716, 10.062, 14.594], [3.449, 0.976, 15.946], [2.516, 2.234, 20.49], [5.287, 9.336, 16.375], [8.376, 2.867, 14.841], [6.332, 3.193, 18.976], [4.824, 2.136, 12.77], [4.564, 8.912, 13.083], [0.714, 0.533, 15.698]]}, "run_times": ["melt and quench of 2 cells with the learned potential PET-MAD, 64 runs (177 atoms): 2,160 to 5,797 s each on 4 vCPUs (AMD EPYC, Intel Xeon).", "r²SCAN relaxation, 128 runs (177 atoms): 133 to 955 s each on 16 vCPUs (AMD EPYC, Intel Xeon).", "HSE06 single point, 4 runs (177 atoms): 702 to 1,275 s each on 16 vCPUs (AMD EPYC, Intel Xeon)."]}